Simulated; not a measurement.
{"formula": "NiS2", "space_group": "Pa-3", "property": "relaxed structure and ground state", "method": {"name": "BLYP", "program": "dft", "in_general": "The crystal is relaxed with density functional theory in a plane-wave PAW code, using BLYP, a GGA functional, with spin. DFT starts from a learned potential's guess (PET-MAD or PET-OMat) where that lies near the starting structure, and from the starting structure too where the guess goes far. A few collinear magnetic orders are tried wherever a moment survives, and the relaxation keeps the starting symmetry unless such an order lowers it. All this is at 0 K, for perfectly ordered crystals, without zero-point energy, spin–orbit coupling, a Hubbard U or long-range dispersion forces.", "caveats": ["The ground state's runs didn't search the filling of the open d or f shell, so a state of lower energy, perhaps with a gap, may have been missed."]}, "values": {"volume_Å3_per_atom": 16.34, "density_g_per_cm3": 4.16, "formation_energy_eV_per_atom": -0.174, "band_gap_eV": 0.0, "magnetic_order": "antiferromagnetic", "net_spin_moment_μB_per_formula_unit": 0.0, "largest_atomic_spin_moment_μB": 0.85}, "structure": {"cell": {"a": 5.81}, "sites": [["Ni", "4a", 0, 0, 0], ["S", "8c", 0.3949, 0.3949, 0.3949]], "relaxed_in": "BLYP", "starting_structure": "a measured one from the Crystallography Open Database", "before_relaxation": {"space_group": "Pa-3", "cell": {"a": 5.686}, "sites": [["Ni", "4a", 0, 0, 0], ["S", "8c", 0.3948, 0.3948, 0.3948]]}}, "measured": ["Measured at 295 K: a = 5.686 Å (Zeitschrift für Kristallographie 186, 213, 1989; COD 9008392). The relaxed volume is 6.7% larger. In the measured cell, the relaxed fractional coordinates put every atom within 0.01 Å of its measured place."], "notes_on_the_results": {"notes": ["Relaxed NiS₂: space group Pa-3, 12 atoms in the primitive cell, 16.34 Å³ per atom, 4.16 g/cm³", "Neighbours: Ni has 6 S at 2.45 Å [NiS₆ octahedron, angles 86 to 94°]. S has 1 S at 2.11 Å and 3 Ni at 2.45 Å.", "Formation energy: −0.174 eV per atom, from ferromagnetic fcc Ni (space group Fm-3m) and orthorhombic S₈ (space group Fddd).", "Magnetism: antiferromagnetic, with no net moment. Spins are opposed in 2/3 of the Ni–Ni pairs at 4.11 Å and in none at 5.81 Å. The spins form alternating (100) layers, 2.9 Å apart. The moments within atomic spheres, whose radii are about 0.4 of each atom's shortest bond and so grow with it, are Ni ±0.85, S ±0.03 μB. A first search missed these moments, which only some starts reach. DFT often gives such a metal moments that the real one lacks, so these may not be real.", "This is the lowest state found from ten collinear starts. On the structure relaxed from parallel spins, rougher runs with fewer k-points give the states these energies in meV per Ni, by the share of Ni–Ni pairs that are opposed: this order (2/3 at 4.08 Å and none at 5.77 Å), −40; 2/3 at 4.08 Å and 1/3 at 5.77 Å, −34; half at 4.08 Å and none at 5.77 Å, −29; half at 4.08 Å and all at 5.77 Å, −24; no moments, 0. With each relaxed and with the full k-points, this state lies 46 meV per Ni below the state without moments. The list leaves out further states, from −20 up.", "This order strains the crystal by up to 1.8% and shifts atoms by up to 0.02 Å, which is averaged out in the structure above. Before that averaging, Ni has 6 S (4 at 2.42 and 2 at 2.50 Å).", "Band gap (BLYP): none, so it is a metal. The density of states at the Fermi level, averaged over about 0.1 eV, is 0.48 per eV per atom."]}, "run_times": {"this_calculation": ["BLYP single point, 14 runs (12 atoms): from 6 s (250 k-points, light settings) to 4.3 min (432 k-points, spin-polarised) on 4 vCPUs (Intel Xeon), summing to 16 min.", "BLYP single point, 6 runs (spin-polarised): from 10 s (12 atoms, 250 k-points, light settings) to 57 s (24 atoms, 128 k-points, light settings) on 16 vCPUs (Intel Xeon), summing to 3.5 min.", "BLYP relaxation (12 atoms, 250 k-points, 6 steps): 1.8 min on 4 vCPUs (Intel Xeon).", "BLYP relaxation, 4 runs (12 atoms, spin-polarised): from 16 s (250 k-points, 4 steps) to 97 s (432 k-points, 5 steps) on 16 vCPUs, summing to 3.4 min.", "BLYP single point with band energies (12 atoms, 432 k-points, bands at 298 k-points, spin-polarised): 35 s on 16 vCPUs (AMD EPYC).", "Together these used 3.2 vCPU-hours."]}}